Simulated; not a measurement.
{"formula": "Zn4P6ON12", "space_group": "I-43m", "property": "point defect", "of": {"defect": "N vacancy"}, "method": {"name": "HSE06 supercell at one k-point, with the atoms held where r²SCAN left them after a search in PBEsol, and corrected for its size", "program": "VASP 6.6.1, with our DFT code for the band gap and the permittivities, and pydefect 0.10.1 for the correction", "known_error": "Seven anion vacancies' levels were 0.5 eV from measured ones on average."}, "notes": ["Only the nearest neighbours are listed, so longer bonds may be left out.", "The remaining notes are on the crystal's structure and ground state.", "The gap in r²SCAN is typically 20 to 30% too narrow, by our tests."], "caution": "Some of these results are doubtful; see the notes after them.", "values": {"host_band_gap_eV": 4.64, "stable_charges": [1, -1], "further_charges_may_be_stable": true, "transition_levels": [{"charges": "+1/-1", "above_valence_band_eV": 2.98, "below_conduction_band_eV": 1.65}]}, "structure": {"cell": {"a": 8.023}, "sites": [["Zn", "8c", 0.1483, 0.1483, 0.1483], ["P", "12d", 0.25, 0.5, 0], ["O", "2a", 0, 0, 0], ["N", "24g", 0.1374, 0.1374, 0.4015]], "relaxed_in": "r²SCAN", "starting_structure": "a calculated one from the Materials Project"}, "ground_state": {"method": "r²SCAN", "program": "our DFT code", "energy_above_hull_meV_per_atom": 0, "magnetic_order": "none"}, "notes_on_the_results": {"notes": ["Charges from +3 to −3 were calculated, in a supercell of 92 atoms whose images lie 11.3 Å apart. There, at one mean-value k-point, away from Γ, VASP relaxed 19 defect structures with PBEsol, and then, with r²SCAN, the best at each charge that the defect held. A relaxation stops, often at its first step in the second functional, once it is predicted to gain under 4 meV more in the first or 8 meV in the second, and that gain is counted. One that runs out of steps may have up to 50 meV left. The size correction (after Kumagai and Oba) uses a static permittivity of 8.6.", "VASP then ran HSE06 on five of the defect's structures and on the perfect cell, with the atoms held. Those are the states that were stable in r²SCAN or might become so, and the hybrid hasn't tested any other charge. The valence-band top is the perfect cell's highest level, moved by r²SCAN's step from its k-point to the true top, and the gap of 4.6 eV is HSE06's by our DFT code.", "As the Fermi level rises through the gap, the defect's charge goes from +1 to −1. (+1/−1) lies 2.98 eV above the valence-band top and 1.65 eV below the conduction-band bottom. It takes more than one electron at once (negative U), and there the charge 0 lies 0.22 eV higher.", "Counting from the valence-band top, the study from r²SCAN's energies, in the same gap, has (+1/−1) at 3.00 eV.", "At a charge of +1, its 2 nearest P (at first 1.63 Å away) move about 0.1 Å inwards. At a charge of −1, one Zn atom nearby moves 1.1 Å towards the site, and then has 2 N at 2.07 Å and 2 P at 2.41 Å.", "The study in r²SCAN has these doubts, which the hybrid hasn't tested. With the Fermi level at the valence-band top, O on N's site and a distant vacancy of O together cost 3.5 eV less, so there this vacancy may turn into such a pair.", "HSE06 often makes so wide a gap too narrow, by a few tenths of an eV or, in the widest, by over 2 eV, so levels may lie further from one edge or both than is given, and one just inside the true gap may be missed."]}, "run_times": {"this_property": ["Our DFT code, r²SCAN single point (23 atoms, 32 k-points): 6 s on 4 vCPUs (Intel Xeon 6975P-C).", "Our DFT code, HSE06 single point with band energies (23 atoms, 3×3×3 k-mesh, bands at 4 k-points): 37 s on 16 vCPUs (AMD EPYC).", "Our DFT code, r²SCAN single point with band energies (23 atoms, 5×5×5 k-mesh, bands at 4 k-points): 12 s on 4 vCPUs (Intel Xeon 6975P-C).", "Our DFT code, r²SCAN DFPT Γ-point phonons, permittivity and Born charges with their ground state (23 atoms, 32 k-points, further k-points of its own for the field's response): 49 s on 16 vCPUs (AMD EPYC).", "pydefect, finite-size charge corrections, 24 runs: 2 to 3 s each on 4 vCPUs, summing to 54 s.", "Its runs, timed or not, include those on the perfect crystal, and the semilocal search for the defect's structures."]}}